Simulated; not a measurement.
{"formula": "SrSc2S4", "space_group": "Pnma", "property": "point defect", "of": {"defect": "interstitial Sc"}, "method": {"name": "DD-RSH-CAM supercell at one k-point, with the atoms held where r²SCAN left them after a search in PBEsol, and corrected for its size", "program": "VASP 6.6.1, with our DFT code for the band gap and the permittivities, and pydefect 0.10.1 for the correction", "known_error": "This sort of defect wasn't checked systematically, but donors' levels deeper than 0.1 eV were 0.4 eV from measured ones on average, and anion vacancies' 0.2 eV."}, "notes": ["Charges from +3 to +1 were calculated, in a supercell of 84 atoms whose images lie 11.4 Å apart. There, at one mean-value k-point, away from Γ, VASP relaxed ten defect structures with PBEsol, and then, with r²SCAN, the best at each charge that the defect held. A relaxation stops, often at its first step in the second functional, once it is predicted to gain under 4 meV more in the first or 8 meV in the second, and that gain is counted. One that runs out of steps may have up to 50 meV left. The size correction (after Kumagai and Oba) uses a static permittivity of 15.1 to 18.8 by axis.", "VASP then ran DD-RSH-CAM on three of the defect's structures and on the perfect cell, with the atoms held. Those are the states that were stable in r²SCAN or might become so, with any other spin that lay lowest in PBEsol but that neither of the two could hold, and the hybrid hasn't tested any other charge. The valence-band top is the perfect cell's highest level, moved by r²SCAN's step from its k-point to the true top, and the gap of 2.8 eV is DD-RSH-CAM's by our DFT code. DD-RSH-CAM's share of exact exchange falls from 100% at short range to 16% at long range, which is the inverse of the crystal's electronic permittivity, and is half way between at 0.4 Å.", "Where Sc has a partly filled d or f shell, its levels are less sure, since its structures and spins come from semilocal functionals, and a hybrid too can misplace such a shell.", "Each charge's spin was chosen at a k-point that splits degenerate levels, and in PBEsol unless another came close there, so a higher one may be the true one. Only its likeliest places were calculated, so a lower one may have been missed. Only the nearest neighbours are listed, so longer bonds may be left out.", "The remaining notes are on the crystal's structure and ground state.", "The gap in r²SCAN is typically 20 to 30% too narrow, by our tests."], "structure": {"cell": {"a": 11.692, "b": 3.793, "c": 13.707}, "sites": [["Sr", "4c", 0.2392, 0.25, 0.1661], ["Sc", "4c", 0.0598, 0.25, 0.3903], ["Sc", "4c", 0.0811, 0.25, 0.9014], ["S", "4c", 0.0863, 0.25, 0.5747], ["S", "4c", 0.2964, 0.25, 0.8398], ["S", "4c", 0.3777, 0.25, 0.5269], ["S", "4c", 0.4721, 0.25, 0.2844]], "relaxed_in": "r²SCAN", "starting_structure": "a measured one from the Crystallography Open Database"}, "values": {"host_band_gap_eV": 2.76, "stable_charges": [3, 2, 1, 0], "further_charges_may_be_stable": true, "transition_levels": [{"charges": "+3/+2", "above_valence_band_eV": 1.79, "below_conduction_band_eV": 0.97}, {"charges": "+2/+1", "above_valence_band_eV": 2.53, "below_conduction_band_eV": 0.23}, {"charges": "+1/0", "above_valence_band_eV": null, "below_conduction_band_eV": null}]}, "ground_state": {"method": "r²SCAN", "program": "our DFT code", "energy_above_hull_meV_per_atom": 0, "magnetic_order": "none"}, "notes_on_the_results": {"notes": ["As the Fermi level rises through the gap, the defect's charge goes from +3 to +2, then +1, then 0. (+3/+2) lies 1.79 eV above the valence-band top and 0.97 eV below the conduction-band bottom. (+2/+1) lies 2.53 eV above the valence-band top and 0.23 eV below the conduction-band bottom. (+1/0) isn't settled: at a charge of 0, a further electron may well be held like the one before it, but this method can't show by how much. It isn't known whether the defect can turn negative.", "Counting from the valence-band top, the study from r²SCAN's energies, in HSE06's gap of 2.3 eV, has (+3/+2) at 1.45 eV; (+2/+1) at 2.07 eV; (+1/0) not settled. That puts (+3/+2) 0.88 eV and (+2/+1) 0.26 eV below HSE06's conduction-band bottom.", "At a charge of +3, it has 4 S at 2.30 to 2.47 Å. At a charge of +2, with one unpaired electron and 90% of the atoms' spin on two Sc, it has 4 S at 2.36 to 2.53 Å and 1 Sc at 2.69 Å. At a charge of +1, with two unpaired electrons and 68% of the atoms' spin on three Sc, it has 4 S at 2.32 to 2.50 Å."]}, "run_times": {"this_property": ["Our DFT code, r²SCAN DFPT permittivity and Born charges with their ground state (28 atoms, 24 k-points, further k-points of its own for the field's response): 60 s on 16 vCPUs (AMD EPYC).", "Our DFT code, RPA@r²SCAN dielectric matrix at one q-point with its ground state (28 atoms, 2 k-points, 2,536 empty bands, 100 eV screening cutoff): 2.9 min on 16 vCPUs (AMD EPYC).", "Our DFT code, DD-RSH-CAM single point (28 atoms, 24 k-points): 1.9 min on 32 vCPUs (AMD EPYC).", "Our DFT code, DD-RSH-CAM's screened stand-in single point with band energies (28 atoms, 24 k-points, bands at 2 k-points): 4.8 min on 32 vCPUs (AMD EPYC).", "Our DFT code, r²SCAN single point (28 atoms, 20 k-points): 49 s on 4 vCPUs (Intel Xeon Platinum 8259CL).", "Our DFT code, HSE06 single point with band energies (28 atoms, 24 k-points, bands at 2 k-points): 4.1 min on 32 vCPUs (AMD EPYC).", "Our DFT code, r²SCAN single point with band energies (28 atoms, 48 k-points, bands at 4 k-points): 11 s on 16 vCPUs (AMD EPYC).", "Our DFT code, r²SCAN DFPT Γ-point phonons, permittivity and Born charges with their ground state (28 atoms, 24 k-points, further k-points of its own for the field's response): 2.6 min on 16 vCPUs (AMD EPYC).", "pydefect, finite-size charge corrections, 16 runs: 2 to 3 s each on 4 vCPUs, summing to 39 s.", "Its runs, timed or not, include those on the perfect crystal, and the semilocal search for the defect's structures."]}}